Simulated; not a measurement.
{"property": "core-level binding energies and their shifts (XPS)", "surface": "4H-SiC(0001), with one OH on each top Si atom", "species": "What this step leaves on the surface.", "step": "First ligand exchange, on 4H-SiC(0001), with one OH on each top Si atom: Hf(NMe₂)₄ binds at O–H and loses NMe₂ as HNMe₂", "equation": "O–H* + Hf(NMe₂)₄ → O–Hf(NMe₂)₃* + HNMe₂", "notation": "A star marks what is bound to the surface. NMe₂ is dimethylamido.", "molecules": ["Hf(NMe₂)₄, tetrakis(dimethylamido)hafnium (TDMAH)", "HNMe₂, dimethylamine"], "structure_from": "r²SCAN+rVV10 in our DFT code relaxed it, after a search with a learned potential. In that functional the step's energy is -2.05 eV, where a negative one is downhill. That doesn't show that the step occurs, and the product may have lower forms.", "series": ["Core levels after a step on several surfaces: Hf(NMe₂)₄ binds at X–H and loses NMe₂ as HNMe₂, changing the surface", "Core levels after a step on 4H-SiC(0001), with one OH on each top Si atom: M(NMe₂)₄ binds at O–H and loses NMe₂ as HNMe₂, changing the central atom M", "Core levels after a step on 4H-SiC(0001), with one OH on each top Si atom: HfL₄ binds at O–H and loses L as HL, changing the ligand L"], "slab": "The slab was cut from the bulk crystal, with 4 bilayers and an H-capped back. The lowest bilayer and its H are held. The best arrangements from annealing with the learned potential PET-MAD-S were at most 0.01 eV lower in DFT. Here its cell has 54 C, 48 Si, 12 O, 41 H, Hf and 3 N in all, on 0.98 nm², which makes 1.02 of the added species per nm². The full, ordered layer is an idealised ending. It ends on a hexagonally stacked bilayer, which is one of this polytype's two sorts of terrace.", "definition": "A binding energy is the energy that takes one electron out of that atom's core shell, with the other electrons relaxed and the nuclei held, as in the main line of an X-ray photoelectron spectrum (XPS). It counts from the clean face's vacuum level, with the substrate's own lines held where they are on the clean face, as spectra are aligned in practice. A measured spectrum counts from the sample's Fermi level, and so lies several eV lower, so it's the distances between the lines here, the substrate's included, that compare with one. A shift is this line less the other, so that a positive one is a higher binding energy. Its initial-state part is the change in the depth of the shell's Kohn–Sham level without a hole, and its final-state part is the rest, which is negative where the hole is better screened. Satellites, multiplets and vibrations are left out.", "method": "Plane-wave PAW DFT in VASP 6.6.1, in r²SCAN, HSE06 and PBEsol, all on that one structure, with a cutoff of 450 eV, real-space projectors, Gaussian smearing of 0.05 eV, the Γ point, and the Coulomb kernel cut off across the vacuum. The PAW files are C, Si_GW, O, H, Hf_sv_GW and N_GW. Each energy is the difference of two self-consistent total energies, with and without the hole (ΔSCF). The hole is spherical and has no spin, and the rest of the core is frozen. The runs have no spin. The electron leaves the slab. Our own classical correction turns the thin slab, with a hole in every cell, into a thick solid with one hole. It treats the hole as a charge in a layered dielectric (after Komsa and Pasquarello, Phys. Rev. Lett. 110, 095505, 2013), whose permittivity is the slab's own answer to a field in r²SCAN. With a hole the bands' fillings are held, with few or no empty bands, so VASP's warnings of too few bands and of their order are expected. The energy is minimised until a step gains under 3 meV, or for at most 16 steps (twice, if those still gain over 30), in PBEsol from the ground state's orbitals, and then in each other functional from the last one's. That aims at the state which grows out of the ground state, though where the hole pulls an empty level down, electrons can drift into it. Charges are Bader's, from critic2, and count the hole's own. They're only a rough guide to a shift, since a hole makes its atom's basin swell, and the border between two atoms of one element moves easily. So a species' gain of Bader electrons overstates what the hole draws from the slab, most of all where its atom is bonded to the surface. A bond here is a distance within about 0.4 Å of the sum of two covalent radii.", "scale": "The calculation gives only differences, so each functional is made to match one measured line of each element, which no shift depends on: Hf 4f7/2 at 14.2 eV from the Fermi level in hafnium (as given by the X-Ray Data Booklet), with HSE06 made to match r²SCAN on HfCl4 gas instead; N 1s at 405.52 eV in NH3 gas (as given by Jana and Herbert, 2023); C 1s at 290.84 eV in CH4 gas (as given by Wang and Chong, 2025); O 1s at 539.9 eV in H2O gas (as given by Ozaki et al., 2016); Si 2p3/2 at 107.1 eV in SiH4 gas (our estimate from the 107.3 eV that Ozaki et al., 2016 give for Si 2p, which we take for the doublet's centre). ", "known_errors": "Our lab check was on bare and ended faces of Si, Ge, diamond and SiC, small organic molecules on Si and Ge, and bare III–V faces. r²SCAN missed 31 measured shifts between two lines of one element in one sample by 0.12 eV on average, or 25% of their mean size (HSE06 by 0.12 eV and PBEsol by 0.14 eV), and by 0.6 at most, and had the right sign in 24 of the 25 of 0.2 eV or more. It missed 6 distances between lines of unlike elements by 0.17 eV on average, or 0.06% (HSE06 by 0.16 eV and PBEsol by 0.24 eV), and by 0.3 at most. In a change of those from one species or surface to another it missed by 0.23 eV, or 25% of the changes' mean size. That met our own marks. It had no case like this one, with such a species on this sort of substrate, so these values' errors may be larger. A transition metal's own line in a compound is less sure: r²SCAN missed 6 measured shifts of Ti, Cr, Fe and Co between gases by 0.45 eV on average, or 18% (HSE06 by 0.30 eV). The scale of Hf is set in a metallic crystal, and carries over to other materials less well. On such scales r²SCAN's binding energies of gases were off from measurements by -0.1 to +0.1 eV for Sn, -1.2 to -0.3 eV for Ti, -1.1 to -0.3 eV for Cr, +0.3 to +0.4 eV for Fe and +0.2 to +0.9 eV for Co (at most 0.3%), and no other element was tested. A distance between such a line and another element's has that error too, and shifts between like compounds should be surer. On the molecules by which we chose the PAW files, r²SCAN's shifts differed on average from those of all-electron PySCF, whose whole core relaxes, by 0.04 eV for Hf (2%; 3 molecules; 0.25 eV in the final-state part alone), 0.04 eV for N (1%; 8 molecules; 0.02 eV in the final-state part alone), 0.05 eV for C (1%; 10 molecules; 0.03 eV in the final-state part alone), 0.03 eV for O (2%; 8 molecules; 0.05 eV in the final-state part alone) and 0.18 eV for Si (7%; 6 molecules; 0.11 eV in the final-state part alone). In tests on a few insulators and semiconductors, a line moved by 0.03 eV on average and 0.16 at most with the holes twice as far apart, at the same coverage (21 holes, in PBEsol); by 0.03 eV on average and 0.10 at most with a thicker slab (9 holes, in PBEsol); by 0.01 eV on average and 0.08 at most with a finer k-mesh (15 holes, in PBEsol); by 0.03 eV on average and 0.13 at most with a cutoff of 600 eV and exact projectors (9 holes, in r²SCAN). Between our thin slabs of one compound, the distance of the substrate's own lines from each other varies by up to about 0.4 eV (0.7 in SrTiO₃). No shift of a surface species from a free molecule was checked against measurements, and such a one also has the error of the face's vacuum level. The lines are for this coverage, and include the field of the species in the other cells. In three PBEsol tests outside metals, a quarter of the coverage moved a line by 0.14 to 0.37 eV, or 14 to 27% of the species' change to the vacuum level. A line also depends on its structure: bonds 0.02 Å shorter moved one molecule's Hf 4f by 0.22 eV.", "doubts_on_the_structure": ["Each line's atom is described by its bonds in the structure that was used."], "substrate": {"about": "Its own lines are of a hole on one atom near the clean slab's middle, which is only 6 Å under its outermost atoms, moved by their initial-state shifts to the mean of that element's atoms there.", "binding_energy_eV": {"Si 2p3/2": {"r²SCAN": 105.33, "HSE06": 105.47, "PBEsol": 105.29}, "C 1s": {"r²SCAN": 287.65, "HSE06": 287.85, "PBEsol": 287.87}}, "electronic_permittivity_in_the_slab's_middle_in_r²SCAN": 6.6, "change_of_the_vacuum_level_from_the_clean_face's_in_r²SCAN_eV": -0.22}, "lines": [{"line": "Hf 4f7/2", "atom": "Hf1", "which_is": "Hf in C6H18HfN3, bonded to 3 N, and to 3 O of the surface", "atoms_like_it_with_itself": 1, "bond_lengths_ang": {"N": [2.07, 2.07, 2.13], "surface O": [2.04, 2.37, 2.41]}, "height_over_the_clean_face's_outermost_heavy_atom_ang": 1.5, "binding_energy_eV": {"r²SCAN": 20.37, "HSE06": 20.38, "PBEsol": 20.03}, "shifts": [{"from": "free Hf(NMe2)4's Hf bonded to 4 N", "eV": {"r²SCAN": 0.18, "HSE06": 0.2, "PBEsol": 0.11}, "initial-state_part_in_r²SCAN_eV": 1.13, "final-state_part_in_r²SCAN_eV": -0.95}], "in_r²SCAN": {"bader_charge_without_and_with_the_hole_e": [2.5, 2.53], "species'_gain_of_bader_electrons_with_the_hole": 0.28, "correction_for_the_hole's_images_already_included_eV": 3.89}}, {"line": "N 1s", "atom": "N2", "which_is": "N in C6H18HfN3, bonded to 2 C and Hf", "atoms_like_it_with_itself": 3, "bond_lengths_ang": {"C": [1.45, 1.45], "Hf": [2.07]}, "hydrogen_bonds": ["accepted from O, 2.16 Å from the H"], "height_over_the_clean_face's_outermost_heavy_atom_ang": 2.5, "binding_energy_eV": {"r²SCAN": 402.28, "HSE06": 402.33, "PBEsol": 402.47}, "shifts": [{"from": "free Hf(NMe2)4's N bonded to 2 C and Hf", "eV": {"r²SCAN": -0.68, "HSE06": -0.68, "PBEsol": -0.66}, "initial-state_part_in_r²SCAN_eV": 0.37, "final-state_part_in_r²SCAN_eV": -1.05}], "in_r²SCAN": {"bader_charge_without_and_with_the_hole_e": [-1.29, -1.2], "species'_gain_of_bader_electrons_with_the_hole": 0.16, "range_of_the_like_atoms'_initial-state_shifts_from_this_one_eV": [-0.24, 0.08], "correction_for_the_hole's_images_already_included_eV": 3.95}}, {"line": "C 1s", "atom": "C3", "which_is": "C in C6H18HfN3, bonded to 3 H and N", "atoms_like_it_with_itself": 6, "bond_lengths_ang": {"H": [1.09, 1.1, 1.1], "N": [1.46]}, "height_over_the_clean_face's_outermost_heavy_atom_ang": 2.7, "binding_energy_eV": {"r²SCAN": 290.0, "HSE06": 290.03, "PBEsol": 289.98}, "shifts": [{"from": "the substrate's own line", "eV": {"r²SCAN": 2.35, "HSE06": 2.18, "PBEsol": 2.11}, "initial-state_part_in_r²SCAN_eV": 0.5, "final-state_part_in_r²SCAN_eV": 1.85}, {"from": "free Hf(NMe2)4's C bonded to 3 H and N (the mean of 8 such atoms, at 290.92 eV in r²SCAN, which lie from 290.85 to 290.98)", "eV": {"r²SCAN": -0.92, "HSE06": -0.91, "PBEsol": -0.92}, "initial-state_part_in_r²SCAN_eV": 0.11, "final-state_part_in_r²SCAN_eV": -1.03}], "in_r²SCAN": {"bader_charge_without_and_with_the_hole_e": [0.36, -0.78], "species'_gain_of_bader_electrons_with_the_hole": 0.12, "range_of_the_like_atoms'_initial-state_shifts_from_this_one_eV": [-0.15, 0.27], "correction_for_the_hole's_images_already_included_eV": 3.98}}, {"line": "O 1s", "atom": "O4", "which_is": "surface O bonded to H and Si, and to Hf of the species", "atoms_like_it_with_itself": 2, "bond_lengths_ang": {"H": [0.98], "Si": [1.69], "species Hf": [2.37]}, "hydrogen_bonds": ["donated to O, 1.97 Å from the H"], "height_over_the_clean_face's_outermost_heavy_atom_ang": 0.0, "binding_energy_eV": {"r²SCAN": 537.26, "HSE06": 537.27, "PBEsol": 537.14}, "in_r²SCAN": {"bader_charge_without_and_with_the_hole_e": [-1.5, -0.94], "range_of_the_like_atoms'_initial-state_shifts_from_this_one_eV": [0.0, 0.17], "correction_for_the_hole's_images_already_included_eV": 3.56}}, {"line": "O 1s", "atom": "O5", "which_is": "surface O bonded to Si, and to Hf of the species", "atoms_like_it_with_itself": 1, "bond_lengths_ang": {"Si": [1.61], "species Hf": [2.04]}, "height_over_the_clean_face's_outermost_heavy_atom_ang": 0.0, "binding_energy_eV": {"r²SCAN": 534.86, "HSE06": 534.83, "PBEsol": 534.91}, "in_r²SCAN": {"bader_charge_without_and_with_the_hole_e": [-1.49, -0.87], "correction_for_the_hole's_images_already_included_eV": 3.6}}], "agreement_of_the_functionals": {"shifts_whose_sign_they_agree_on": 4, "shifts_whose_sign_they_disagree_on": 0, "their_mean_span": "0.09 eV, or 9% of the shifts' mean size"}, "clean_face's_top_atoms'_binding_energies_in_r²SCAN_eV": ["O bonded to H and Si, 0.0 Å deep: 536.83", "C bonded to 4 Si, 2.3 Å deep: 287.61"], "structure": {"about": "In Å, with z along the outward normal. The atoms with lines are numbered, and the rest of the species and the slab's nearest atoms follow.", "cell_ang": [[10.652, 0.0, 0.0], [-5.326, 9.225, 0.0], [0.0, 0.0, 26.0]], "atoms": ["Hf1 0.00 0.00 0.00", "N2 1.06 1.49 0.97", "C3 -0.16 -2.91 1.15", "O4 -1.22 -1.36 -1.50", "O5 1.36 0.05 -1.53", "C 2.50 1.53 1.07", "C 0.48 2.52 1.82", "H 2.89 2.54 0.85", "H 2.84 1.29 2.09", "H 2.97 0.83 0.38", "H 0.76 2.38 2.88", "H -0.61 2.51 1.75", "H 0.84 3.52 1.52", "C 2.03 -1.99 1.32", "N 0.74 -1.88 0.65", "H 2.74 -1.24 0.95", "H 2.48 -2.99 1.16", "H 1.95 -1.84 2.41", "H -1.16 -2.78 0.74", "H 0.19 -3.91 0.85", "H -0.23 -2.89 2.25", "C -1.40 -0.16 2.47", "N -1.72 0.29 1.12", "C -3.00 0.95 1.14", "H -0.38 -0.57 2.53", "H -1.45 0.67 3.19", "H -2.09 -0.95 2.81", "H -3.28 1.32 0.16", "H -3.80 0.27 1.47", "H -3.00 1.79 1.85", "H -2.15 -1.21 -1.20", "Si 1.47 0.03 -3.13", "H 1.19 -2.53 -0.76", "Si -1.18 -1.49 -3.19", "H -1.86 2.01 -1.10", "H 3.55 2.15 -1.13", "H 1.12 2.53 -0.92", "H 3.46 -1.57 -1.07", "H -4.53 2.78 -1.08", "O -3.75 -0.13 -1.56", "O -3.69 3.00 -1.52", "O -1.11 1.53 -1.50", "O 4.31 1.69 -1.54", "H -1.97 -4.27 -1.12", "H -4.56 -0.45 -1.14", "O 1.73 -3.03 -1.50", "O 1.67 3.07 -1.52", "H 3.40 -4.18 -1.13", "O -1.13 -4.54 -1.51", "C -2.07 0.04 -3.79", "C 0.59 1.56 -3.78", "C 0.59 -1.52 -3.76", "C 3.25 0.04 -3.76", "C -2.07 -3.04 -3.77"]}, "run_times": ["the ground state of a slab in VASP, in PBEsol and then r²SCAN and then HSE06, with its answer to a field (159 atoms): 1,291 s on 16 vCPUs (AMD EPYC).", "a core hole of a slab in VASP, in PBEsol and then r²SCAN and then HSE06, 5 runs (159 atoms): 765 to 1,063 s each on 16 vCPUs (AMD EPYC)."]}